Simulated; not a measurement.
{"formula": "Rb4KHg3F12", "space_group": "Im-3m", "property": "magnetic moments under pressure", "method": {"name": "r²SCAN, from cells of slightly less and more volume with the shape and atoms relaxed, at 0 K", "program": "dft", "known_error": "In our tests of r²SCAN on three strongly magnetic metals, the net moment's fall with pressure was within 12% of the measured one in two of them, but three times too small in YFe₂, and in 29 crystals whose d ln m/d ln V was 1 or more, another meta-GGA found no magnetic order in half, and typically differed by a factor of two in the rest."}, "notes": ["The values leave out spin–orbit coupling.", "The remaining notes are on the crystal's structure and ground state.", "Without a U, r²SCAN can turn an insulating oxide or halide with moments into a metal.", "r²SCAN can give a metal moments that are too large, or that the real one lacks, and can choose the wrong order."], "caution": "The crystal's structure or ground state is in some doubt; see the notes after the results.", "values": {"log_moment_slope_with_log_volume": 0.13, "hydrostatic_bulk_modulus_GPa": 44.9}, "structure": {"cell": {"a": 9.161}, "sites": [["Rb", "8c", 0.25, 0.25, 0.25], ["K", "2a", 0, 0, 0], ["Hg", "6b", 0, 0.5, 0.5], ["F", "12d", 0.25, 0, 0.5], ["F", "12e", 0.2686, 0, 0]], "relaxed_in": "r²SCAN", "starting_structure": "a calculated one from the Alexandria database"}, "ground_state": {"method": "r²SCAN", "program": "dft", "energy_above_hull_meV_per_atom": 1, "magnetic_order": "ferromagnetic", "kind_of_order_is_decided_in_this_method": false}, "notes_on_the_results": {"notes": ["With 2% less and more volume (steps of 0.02 in ln V), and the shape and atoms relaxed, in the same magnetic order, the pressure changes by +0.95 and −0.85 GPa, which is a bulk modulus of 44.9 GPa.", "The integral of the spin density's size, which is 0.06 μB per atom, changes by −0.26% when squeezed and by +0.26% when stretched, so d ln m/d ln V is 0.13. The net moment doesn't change.", "The remaining notes are on the crystal's structure and ground state.", "The ground state's Fermi level lies about 0.2 eV below a gap of about 2.6 eV, with 1 hole between them for every 20 atoms. A functional without exact exchange, or a high symmetry, can spread out a carrier that the real crystal traps."]}, "run_times": {"this_property": ["r²SCAN relaxation in a fixed cell, 3 runs (20 atoms, 7×7×7 k-mesh, spin-polarised): from 23 s (1 step) to 41 s (3 steps) on 16 vCPUs (Intel Xeon), summing to 87 s."]}}